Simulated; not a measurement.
{"formula": "C17H12ClNO2", "space_group": "P-1", "property": "band gap", "method": {"name": "HSE06, without phonons or spin–orbit coupling, but for the values that name the coupling", "program": "dft", "known_error": ""}, "notes": ["HSE06's band edges were sought on its k-mesh, at points where the ground state's bands lie at or near their edges, and where its own levels pointed to a narrower gap. So a place that symmetry doesn't fix is usually taken from those bands, and is only rough.", "Coordinates of k are in the reciprocal axes of the conventional cell."], "structure": {"cell": {"a": 7.068, "b": 7.851, "c": 13.571, "alpha": 88.35, "beta": 74.29, "gamma": 62.05}, "sites": [["C", "2i", 0.0074, 0.3325, 0.2521], ["C", "2i", 0.0464, 0.6674, 0.2274], ["C", "2i", 0.0494, 0.3646, 0.6754], ["C", "2i", 0.0693, 0.5324, 0.6643], ["C", "2i", 0.1041, 0.3643, 0.1539], ["C", "2i", 0.1241, 0.535, 0.1407], ["C", "2i", 0.2758, 0.2114, 0.9747], ["C", "2i", 0.2987, 0.8988, 0.9303], ["C", "2i", 0.3381, 0.7623, 0.8494], ["C", "2i", 0.3345, 0.9427, 0.4141], ["C", "2i", 0.3425, 0.0569, 0.9016], ["C", "2i", 0.3641, 0.8081, 0.3382], ["C", "2i", 0.4067, 0.077, 0.3855], ["C", "2i", 0.425, 0.7759, 0.7487], ["C", "2i", 0.4524, 0.0611, 0.7955], ["C", "2i", 0.4681, 0.8059, 0.2358], ["C", "2i", 0.4891, 0.9209, 0.7185], ["H", "2i", -0.0046, 0.2001, 0.2621], ["H", "2i", 0.0604, 0.7989, 0.2168], ["H", "2i", 0.1104, 0.2595, 0.6093], ["H", "2i", 0.1648, 0.0965, 0.092], ["H", "2i", 0.2151, 0.6961, 0.0444], ["H", "2i", 0.2526, 0.9419, 0.4941], ["H", "2i", 0.297, 0.3352, 0.9517], ["H", "2i", 0.2967, 0.6472, 0.8709], ["H", "2i", 0.3027, 0.7048, 0.3592], ["H", "2i", 0.3812, 0.1861, 0.4422], ["H", "2i", 0.452, 0.6711, 0.6888], ["H", "2i", 0.4824, 0.7021, 0.1795], ["O", "2i", 0.2175, 0.564, 0.0468], ["O", "2i", 0.2253, 0.8805, 0.0256], ["N", "2i", 0.1798, 0.219, 0.074], ["Cl", "2i", 0.1965, 0.573, 0.544]], "relaxed_in": "r²SCAN+rVV10", "starting_structure": "a measured one from the Crystallography Open Database"}, "values": {"band_gap_eV": 2.36, "gap_type": "indirect", "valence_top_at": "zone-boundary point k = (0, 0.5, −0.5)", "conduction_bottom_at": "zone-boundary point k = (0.5, 0.5, 0)", "least_direct_gap_eV": 2.48, "least_direct_gap_at": "near k = (0.22, 0.43, −0.36)", "band_gap_with_spin_orbit_eV": 2.36}, "ground_state": {"method": "r²SCAN+rVV10", "program": "dft", "energy_above_hull_meV_per_atom": 235, "band_gap_eV": 1.77, "magnetic_order": "none"}, "notes_on_the_results": {"notes": ["Spin–orbit coupling doesn't change the gap in r²SCAN on this structure, and so is taken not to change HSE06's.", "The remaining notes are on the crystal's structure and ground state.", "Its volume ends 5% smaller than in the measured structure from which it began. The calculation leaves out thermal and zero-point expansion."]}, "run_times": {"this_property": ["HSE06 single point with band energies (66 atoms, 18 k-points, bands at 7 k-points): 44 s on 32 vCPUs (Intel Xeon).", "r²SCAN single point, 2 runs (66 atoms): 10 s (18 k-points) and 50 s (80 k-points) on 16 vCPUs (Intel Xeon).", "r²SCAN single point with band energies, 2 runs (66 atoms, 18 k-points): 30 s (bands at 53 k-points) and 30 s (bands at 29 k-points) on 16 vCPUs (Intel Xeon).", "r²SCAN+SOC single point with band energies (66 atoms, 18 k-points, with a search for the band edges over many further k-points): 38 s on 16 vCPUs (Intel Xeon).", "Together these used 66 vCPU-minutes.", "Of these, the runs added for a study of the band edges with spin–orbit coupling (methods run: r²SCAN, r²SCAN+SOC) used 42 vCPU-minutes.", "A calculation may also rest on runs that weren't added for it."]}}